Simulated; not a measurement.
{"step": "CHOH* → COH* + H*", "face": "γ-TiAl(110)", "about": "Part of a network of reactions for the thermal atomic layer deposition of TiAl on itself. The slab was cut from the crystal at rev-vdW-DF2's lattice (a = 2.808, c = 4.064 Å), and is 8.4 Å thick, with its lowest 57% of atoms held and Al outermost. Its indices are those of the usual four-atom cell, whose a is √2 times that one. In rev-vdW-DF2 it had the lowest surface energy, by only 1 to 3%, of 8 endings of 5 low-index faces that aren't polar, each in its smallest cell, at chemical potentials midway between those of the film's equilibria with its two neighbouring solids. In rev-vdW-DF2's tests of this slab with Cl, CO and an adatom, a finer k-mesh than the energies' moved an energy of adsorption by up to 0.02 eV (1.3%), a wider cell (where the site was the same) by 0.02 eV (1.4%), and more held layers by 0.09 eV (6.0%), where the percentages are of those energies' mean size. The film is taken to be this form of the crystal, though it may grow in another, or be amorphous. The clean slab has no moment in rev-vdW-DF2, but r²SCAN+rVV10 has a magnetic state that is 5 meV an atom lower, which isn't used.", "method": "Plane-wave PAW DFT in our DFT code. rev-vdW-DF2 made the structures and vibrations, from starts that learned potentials proposed, and r²SCAN+rVV10, optB88-vdW and RPBE are single points on those structures. optB88-vdW is close kin to rev-vdW-DF2, so their agreement shows little, and RPBE has no dispersion, so it binds large fragments too weakly. A star marks what is adsorbed. Each fragment is alone in its cell on a clean face, where a film that grows is crowded and rough. Energies are electronic, with no zero-point energy unless they say so. The slab is Al48Ti36, with its lowest 48 atoms held, in a cell of 1.37 nm² by 25 Å, with a dipole correction. Its k-mesh is 2×2 shifted for structures and 3×3 for energies, which are extrapolated from a Gaussian smearing of 0.2 eV. Each energy had a search for lower electronic states. rev-vdW-DF2's also tested for a magnet, and the other methods have spin only where it found one. Wavenumbers are with the slab held still, so by the reduced mass the stretch of a bond to one of its atoms is too low, by up to about half where that atom is much the lighter. Reactants and products are each at their lowest found, and apart, from runs that aren't among those timed here. Atoms count as bonded within 1.22 times the sum of their covalent radii plus 0.1 Å, and hollows of different stacking aren't told apart.", "search": "The learned potential PET-MAD began 18 scans and 40 guesses with the bonds half made, and refined the lowest, which it also tried at 24 other places. Another learned potential climbed from 32 copies of the lowest tops. DFT tried 2 of the lowest paths, and a lower one may exist. Moves between sites and conformers are taken to be faster than the step. One calculator jumped between all these structures, which is the likely cause of any warning on its trajectory's energy.", "known_errors": ["Against 15 barriers of small molecules on Ru, Rh, Ir and NiAl, derived from measurements (three are those of functionals that match molecular beams, one of them RPBE), the mean absolute error was 0.41 eV (46% of the mean size) in rev-vdW-DF2, 0.50 (55%) in r²SCAN+rVV10, 0.35 (39%) in optB88-vdW and 0.16 (18%) in RPBE. On average rev-vdW-DF2 put the 7 from the gas 0.56 eV (77%) too low, the 5 splittings on the surface 0.29 eV (31%) too low and the 3 recombinations 0.28 eV (22%) too high. In rev-vdW-DF2, 29 differences between them of over 0.2 eV (0.87 on average) were 58% off, and 86% had the right sign. So rev-vdW-DF2 missed our pass mark (0.2 eV and 25%, with differences under 50% off and 85% right in sign). RPBE met it. Trends between faces are barely tested. No measured case had a halogen, a precursor or a large ligand, or was on Mo or a silicide.", "A random 162 steps were searched again on PET-MAD alone, about three times as hard and from another seed. In rev-vdW-DF2 its top was over 0.1 eV lower (about 14% of a typical barrier) in 24, and that much higher in 11. Only 10 of the lower ones were converged saddles that lead to the products, and those were at most 0.5 eV lower.", "As a test of the program alone, VASP made r²SCAN+rVV10 single points on the same structures for 1099 steps of smaller fragments without spin. Its barriers differed from our DFT code's by a mean 0.004 eV (0.6% of their mean size), and by at most 0.03."], "outcome": "The top is a saddle that was converged on DFT's forces, with a negative curvature along its mode. DFT relaxations from its two sides gave the structures before and after it. Those could stop at 0.05 eV/Å, so either may be a shelf and no true minimum.", "top_above_the_reactants_eV": {"rev-vdW-DF2": 0.29, "r²SCAN+rVV10": 0.28, "optB88-vdW": 0.32, "RPBE": 0.31, "range": "0.04 eV, 13% of their mean size (0.04 eV without RPBE)"}, "reaction_energy_eV": {"rev-vdW-DF2": -0.57, "r²SCAN+rVV10": -0.62, "optB88-vdW": -0.59, "RPBE": -0.51, "range": "0.11 eV, 19% of their mean size (0.05 eV without RPBE)", "signs": "agree"}, "rates": {"about": "By transition-state theory, at kT/h over the highest in free energy of the top and the two sides, with no tunnelling, diffusion or count of equivalent paths. Where two fragments meet, a constant is per site, and is to be multiplied by both coverages. The adsorbate's atoms vibrate harmonically on a rigid slab, with imaginary modes and those under 50 cm⁻¹ raised to that, which understates the entropy of what is loosely bound.", "°C": [200, 300, 400], "forward": {"rev-vdW-DF2_zero_point_change_to_the_top_eV": -0.12, "rev-vdW-DF2_prefactor_over_the_top_at_300_°C_per_s": "8.7e+12", "log10_rate_constant_per_s": {"rev-vdW-DF2": [11.0, 11.4, 11.7], "r²SCAN+rVV10": [11.1, 11.5, 11.7], "optB88-vdW": [10.7, 11.2, 11.5], "RPBE": [10.8, 11.2, 11.5], "range": [0.4, 0.3, 0.2], "range_without_RPBE": [0.4, 0.3, 0.2]}}, "backward": {"rev-vdW-DF2_zero_point_change_to_the_top_eV": -0.03, "rev-vdW-DF2_prefactor_over_the_top_at_300_°C_per_s": "9.4e+12", "log10_rate_constant_per_s": {"rev-vdW-DF2": [4.1, 5.7, 6.8], "r²SCAN+rVV10": [3.6, 5.3, 6.4], "optB88-vdW": [3.6, 5.3, 6.5], "RPBE": [4.5, 6.0, 7.1], "range": [0.9, 0.7, 0.7], "range_without_RPBE": [0.5, 0.4, 0.4]}}}, "in_rev-vdW-DF2": {"apart": {"CHOH*": "C to 2 Al and 2 Ti; H to 1 Ti; O to 1 Al", "COH*": "C to 2 Al and 2 Ti; O to 1 Al", "H*": "H to 1 Al and 2 Ti"}, "along_the_path": {"before": {"eV_against_the_top_on_the_structures_mesh": -0.29, "parting_C1–H2_Å": 1.16, "bonded": "C to 2 Al and 2 Ti; H to 1 Ti; O to 1 Al"}, "top": {"eV_against_the_top_on_the_structures_mesh": 0.0, "parting_C1–H2_Å": 1.54, "bonded": "C to 2 Al and 2 Ti; H to 1 Ti; O to 1 Al"}, "after": {"eV_against_the_top_on_the_structures_mesh": -0.9, "parting_C1–H2_Å": 2.82, "bonded": "C to 2 Al and 2 Ti; H to 1 Al and 2 Ti; O to 1 Al"}}, "at_the_top": {"bonds_to_the_slab_Å": {"C1–Ti(s)": [2.09, 2.12], "C1–Al(s)": [2.1, 2.18], "H2–Ti(s)": [1.77], "O3–Al(s)": [2.05]}, "own_bonds_Å": {"C1–O3": 1.54, "O3–H4": 0.98}, "bader_charge_e": -2.12, "bader_charges_e": {"C1": -1.21, "H2": -0.34, "O3": -1.12, "H4": 0.55}, "work_function_eV": {"clean": 4.29, "with_it": 4.13}, "d_band_centre_of_the_bonded_atoms_when_clean_eV": 1.13, "largest_move_of_a_slab_atom_Å": 0.24, "wavenumbers_cm-1": "935i 181 202 324 427 483 610 664 687 1081 1699 3515", "structure_Å": "C1 0.00 0.00 0.31; H2 0.45 1.47 0.42; O3 0.75 -0.08 1.65; H4 0.61 -1.00 1.95; Ti(s) 0.03 -1.38 -1.26; Ti(s) 0.02 1.40 -1.29; Al(s) -2.09 -0.03 0.09; Al(s) 2.17 -0.10 0.18"}}, "run_times": ["a search for a fragment's poses with the learned potential PET-MAD (88 atoms): 172 s on 16 vCPUs (AMD EPYC).", "a search for a step's saddles with the learned potential PET-MAD (88 atoms): 1,084 s on 16 vCPUs (AMD EPYC).", "rev-vdW-DF2 search for a saddle and its ends in our DFT code, with the learned potential PET-MAD choosing the steps (88 atoms): 501 s on 16 vCPUs (AMD EPYC).", "rev-vdW-DF2 relaxation of a slab in our DFT code (84 atoms): 24 s on 16 vCPUs (AMD EPYC).", "rev-vdW-DF2 single point on a slab in our DFT code, with a search for lower electronic states, 3 runs (84 to 88 atoms): 22 to 366 s each on 16 vCPUs (AMD EPYC).", "r²SCAN+rVV10 single point on a slab in our DFT code, with a search for lower electronic states, 2 runs (84 to 88 atoms): 85 to 252 s each on 16 vCPUs (AMD EPYC, Intel Xeon).", "optB88-vdW single point on a slab in our DFT code, with a search for lower electronic states, 2 runs (84 to 88 atoms): 35 to 54 s each on 16 vCPUs (AMD EPYC).", "RPBE single point on a slab in our DFT code, with a search for lower electronic states, 2 runs (84 to 88 atoms): 26 to 38 s each on 16 vCPUs (AMD EPYC).", "searches for saddles and their ends with a learned potential, and not DFT (88 atoms): 8 s on one shared H100.", "rev-vdW-DF2 force constants of an adsorbate by finite differences in our DFT code (88 atoms): 301 s on 16 vCPUs (AMD EPYC)."]}